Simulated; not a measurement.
{"film": "amorphous In–Ga–Zn oxide (In:Ga:Zn = 1:3:2)", "defect": "one added H", "series": "Added H atoms in amorphous In–Ga–Zn oxide (In:Ga:Zn = 1:3:2), from site to site", "method": "Plane-wave PAW DFT in our DFT code, at the one k-point (¼, ¼, ¼) and at the film's own fixed lattice. r²SCAN found the structures, with the middle of a smooth cutoff at 330 eV in the searches and then at 540 eV. HSE06, DD-PBE0 and HISS are single points at those structures, at 510 eV. DD-PBE0 has 1/ε∞ = 0.294 of exact exchange, by the film's calculated ε∞, and HISS is a double range-separated hybrid. An even number of electrons was relaxed without spin, and then tested for a lower magnetic state in r²SCAN, but in the hybrids only at saddles with a narrow gap. \"HSE06, relaxed\" is no single point, but has each structure converged again in HSE06. At each charge DFT relaxed starting structures about the site, and for a full shell that stayed there a learned potential proposed more. The lowest form at the site was taken, which needn't be the lowest in the cell. Where hops were searched, it then settled, step by step, into any lower minimum that it reaches with its electrons kept, either over less than 0.2 eV or, if that minimum is no hop away, by a way no higher than its lowest hop. Values are for the settled form unless they say otherwise. H was searched throughout one sphere, of radius 3.5 Å about an O, so its forms lie at different places. At +1 it's a hydroxyl. At −1 it was searched as H⁻ on metal, and separately as a hydroxyl beside two electrons that metals trap within 4.2 Å of the H, and a level takes the lower of those in each method unless it says otherwise. That second search mostly began by drawing two metals together as the O between them made way. It had no learned potential, hops or settling, so how fast its form arises is unknown, and charge 0 wasn't started from it. A formation energy has the Fermi level at the conduction edge, counts O from ½O₂ and H from ½H₂ at rest, and has Kumagai and Oba's correction for a charge's images. A level (q/q′) is the Fermi level at which those charges tie. Levels are counted from the same method's conduction edge in the perfect cell, with its atoms at rest, so a negative one is in the gap and a positive one in the band. That edge is at Γ, from a 2×2×2 mesh. Electrons that spread over more than a quarter of the atoms are the band's, and give no value. Atoms' shares and charges, lengths and harmonic wavenumbers are r²SCAN's. A free energy adds the ideal gas and three modes for each atom that comes or goes, and no other change in the film's vibrations or edges. To see whether the glass itself had relaxed, each full shell's form was undone, with any missing O put back in the best of up to 25 holes. A form one hop away wasn't, and may include such a gain. It's the end of one of the lowest few hops, and others may end lower. In, Ga and Zn count as bonded to O within 2.65, 2.35 and 2.5 Å, and to H within 2.45, 2.2 and 2.25. A bond to O is broken or made if it passes that by 0.15 Å on both sides. Coordinates are in Å from the O, the vacant site, the H or the middle of two H.", "film's_making": "The film is modelled by 8 cubic, periodic and stoichiometric cells of 168 atoms, with no surface and no hydrogen of their own. A learned potential cooled each from a melt, at 10 K/ps from 1,900 to 700 K, at no pressure. r²SCAN relaxed the cells to zero pressure, though a cube keeps a shear stress of about 1 GPa, and aged them: it put a vacancy (neutral, and +2) or a proton at each O, or a hydride beside each metal atom, relaxed, undid that and relaxed again, and kept any form that was over 0.04 eV lower with no O–O or metal–metal bond. A wider search can still find lower ones. A sputtered or ALD film isn't made so, and its structure may differ.", "known_errors": "At 34 sites r²SCAN's search was repeated with twice the effort and another seed. Of their 60 forms, 49 kept their energy within 0.05 eV. Seven came out lower, by up to 0.4 eV (about 30% of r²SCAN's gap), and four higher, by up to 0.75. Forms in five compositions were relaxed again in cells eight times as large, in r²SCAN at the lower cutoff and with no new search. Some bare vacancies then gave their electrons to the band, and fell by 0.4 to 1.5 eV (30% of r²SCAN's gap or more), so the small cell can hold forms that a film wouldn't. They were all three neutral ones whose filled level lay within 0.3 eV of the conduction edge, three of 13 from there to 0.7, and seven of nine at +1 within 0.6, but none of 13 deeper forms. With electrons kept at the defect, 39 levels moved by 0.05 eV (root mean square; 4% of that gap), and 81 formation energies by 0.06, but 20 others, in which more than five atoms move over 0.5 Å, by 0.18 (15%). At the same structures, 16 r²SCAN levels differed in VASP by 0.04 eV, and 40 formation energies by 0.07 (root mean squares; 3 and 5% of the gap). From each method's conduction edge, 29 levels lay on average 0.57 eV higher in r²SCAN than in the RPA with G₀W₀'s edge, and 0.40 higher in HSE06 (19 and 14% of G₀W₀'s gap). DD-PBE0's and HISS's differed from the RPA's by 2 and 5% of it (root mean squares), though their gaps are 17% wider. Those tests were made before the hydroxyl was searched at −1. With about twice the starts its energy stayed within 0.05 eV at 17 of 24 sites, fell at six, by up to 0.3 eV (about 25% of r²SCAN's gap), and rose at one, by 0.4. A site then also starts from the whole cell's other minima, which lowered about one in eight, by a median of 0.3 eV and up to 1.2. Others may be missed by as much. In cells eight times as large, 20 forms with two electrons trapped beside one H were relaxed again too. Five of the nine whose filled level lay over r²SCAN's conduction edge or within 0.3 eV of it gave them to the band, but none of 11 deeper ones. With their electrons kept, their levels moved by 0.05 eV (root mean square; 3% of r²SCAN's gap). With the hydroxyl, 13 r²SCAN levels differed in VASP by 0.02 eV (2% of the gap), and 11 lay on average 0.57 eV over the RPA's, HSE06's 0.36 over, DD-PBE0's 0.04 under and HISS's 0.06 over (19, 12, 1 and 2% of G₀W₀'s gap). The correction for images puts its whole charge at the H, which by a model of two point charges lowers its level by about 0.02 eV.", "lab_check": "We found no measured thermodynamic level or formation energy of this defect in an amorphous film, so those and their trends with composition are unchecked. r²SCAN and HSE06 make H a shallow donor in crystalline ZnO, In₂O₃ and β-Ga₂O₃, as H or muonium is observed to be, while DD-PBE0 and HISS put its (+1/−1) level 0.3 eV under β-Ga₂O₃'s conduction edge. In dense amorphous InGaZnO₄ each method makes the lowest H⁺ stabler than the lowest H⁻ up to the conduction edge, in all eight cells, and in HSE06 no neutral atom was stable at any of 58 sites, as measured carriers and muons imply. A hydroxyl beside two trapped electrons, which was searched after that check, is stabler than the cell's lowest H⁺ at the edge in one of them in DD-PBE0 and HISS, and in none in r²SCAN or HSE06. With no bar set, H⁻'s filled level there (at the 50 or so sites where it stood out from the valence band) was on average 27% shallower in HSE06 than a measured state that grows with H but may be OH's, and 3 to 6% deeper in HISS and DD-PBE0. Five of hydrogen's harmonic wavenumbers in crystalline ZnO and In₂O₃ were 5.3% from measured ones in r²SCAN (root mean square, with the stretches' anharmonicity taken out), which just misses our bar of 5%. HSE06's gap of amorphous InGaZnO₄ is 21% under measured ones, and DD-PBE0's and HISS's are 8 to 9% over.", "cell": {"atoms": "In12 Ga36 Zn24 O96", "side_Å": 12.81, "film's_density_g/cm³": 5.48}, "site": "cell 2, site 112, an O that was chosen at random, apart from its cell's others", "cell's_gap_eV": {"r²SCAN": 1.63, "HSE06": 2.78, "DD-PBE0": 3.92, "HISS": 3.7, "HSE06, relaxed": 2.83}, "calculated_static_permittivity_in_the_correction": 11.3, "charges": [{"charge": "+1", "starting_structures": "56, of which 21 went to another place or bonding", "hydrogen_is": "a hydroxyl", "hydrogen": [{"nearest_O_Å": 0.994, "next_O_Å": 1.65, "between_those_O_Å": 2.55, "nearest_O's_metals": "Ga at 1.93 Å (5 O), Zn at 2.21 Å (6 O), In at 2.23 Å (5 O)", "Bader_charge_e": 0.61}], "from_the_chosen_site_Å": 3.37, "film's_change": {"furthest_move": "O by 1.57 Å", "move_over_0.5_Å": "3 O", "bonds_broken": "1 In–O", "bonds_made": "1 Zn–O"}, "atoms_within_3.5_Å_xyz": "H 0.00 0.00 0.00; O 0.01 -0.49 0.87; O 0.79 0.96 -1.08; Zn 1.29 1.26 1.30; Ga 0.50 -2.29 0.40; O -0.61 1.93 1.47; In -1.89 0.34 1.68; Ga 1.63 -0.36 -2.01; O -1.06 -2.32 -0.67; O 2.12 -1.67 -0.70; Zn -2.38 -1.19 -1.42; O -3.17 0.02 0.09; Ga 0.53 2.54 -1.94; O 0.32 -0.69 -3.32; O -2.39 0.52 -2.48", "H's_wavenumbers_cm⁻¹": [3142, 1212, 968], "formation_energy_eV": {"r²SCAN": -0.55, "HSE06": -0.39, "DD-PBE0": 0.05, "HISS": -0.13, "HSE06, relaxed": -0.36}, "of_which_the_images'_correction_in_r²SCAN_eV": 0.1, "a_lower_form_one_hop_away": {"hop": "the proton moves to another O", "barrier_in_r²SCAN_eV": 0.44, "formation_energy_eV": {"r²SCAN": -0.66, "HSE06": -0.43, "DD-PBE0": 0.04, "HISS": -0.06, "HSE06, relaxed": -0.4}}, "to_add_for_a_free_energy_eV": {"for its H, against 0.05 bar of H₂": {"100 °C": 0.45}}}, {"charge": "0", "searched_without": "any start from the hydroxyl beside trapped electrons, which with one electron may be a form too, and the lowest", "starting_structures": "2, of which 1 gave electrons to the conduction band", "hydrogen_is": "H on metal", "hydrogen": [{"nearest_O_Å": 2.328, "its_metals": "Zn at 1.85 Å (4 O)", "Bader_charge_e": -0.09}], "from_the_chosen_site_Å": 3.05, "film's_change": {"furthest_move": "Zn by 0.16 Å"}, "formation_energy_eV": {"r²SCAN": 2.08, "HSE06": 2.32, "DD-PBE0": 2.34, "HISS": 2.39}}, {"charge": "−1", "searched_as": "H⁻ on metal", "starting_structures": "45, of which 8 went to another place or bonding and 5 gave electrons to the conduction band", "hydrogen_is": "H on metal", "hydrogen": [{"nearest_O_Å": 2.514, "its_metals": "Zn at 1.63 Å (3 O), Ga at 1.80 Å (4 O)", "Bader_charge_e": -0.46}], "from_the_chosen_site_Å": 2.51, "film's_change": {"furthest_move": "O by 0.91 Å", "move_over_0.5_Å": "3 O", "bonds_broken": "2 Zn–O", "bonds_made": "1 Zn–O"}, "atoms_within_3.5_Å_xyz": "H 0.00 0.00 0.00; Zn 0.23 -1.37 0.84; Ga -0.55 1.62 0.57; O -0.18 0.86 2.36; O 0.95 2.32 -0.20; O -1.93 1.51 -0.82; O -1.99 -1.60 -0.90; O 0.69 -2.58 -0.85; Zn -0.28 -1.71 -2.25; Zn 2.56 1.26 -0.06; Ga -2.36 -0.06 -1.76; O -1.22 -1.86 2.11; O 2.03 -1.95 1.47; O 3.00 -0.37 -1.03; O -1.01 -0.12 -3.07; Ga 1.57 0.94 2.98", "H's_wavenumbers_cm⁻¹": [1641, 1004, 624], "highest_filled_Kohn–Sham_level_with_over_8%_on_H,_where_near_or_over_the_valence_edge_eV": {"r²SCAN": -1.41, "HSE06": -2.42, "DD-PBE0": -3.52, "HISS": -3.28, "HSE06, relaxed": -2.43}, "formation_energy_eV": {"r²SCAN": 0.98, "HSE06": 0.79, "DD-PBE0": 0.3, "HISS": 0.41, "HSE06, relaxed": 0.76}, "of_which_the_images'_correction_in_r²SCAN_eV": 0.11, "to_add_for_a_free_energy_eV": {"for its H, against 0.05 bar of H₂": {"100 °C": 0.32}}}, {"charge": "−1", "searched_as": "a hydroxyl beside two trapped electrons", "starting_structures": "88, of which 17 gave electrons to the conduction band and 12 went to another place or bonding", "hydrogen_is": "a hydroxyl", "hydrogen": [{"nearest_O_Å": 1.016, "next_O_Å": 1.47, "between_those_O_Å": 2.42, "nearest_O's_metals": "Zn at 1.98 Å (4 O), Ga at 2.08 Å (5 O), In at 2.21 Å (5 O)", "Bader_charge_e": 0.64}], "trapped_electrons": {"of_the_highest_filled_level": "In with 4 O has 41% (and gains 0.98 e), Zn with 4 O has 4% (and gains 0.05 e)", "closest_of_those_metals": "In–Zn at 3.18 Å, against 3.20 in the perfect film"}, "from_the_chosen_site_Å": 3.3, "film's_change": {"furthest_move": "O by 2.01 Å", "move_over_0.5_Å": "2 O", "bonds_broken": "1 In–O and 1 Zn–O", "bonds_made": "1 Ga–O"}, "atoms_within_3.5_Å_xyz": "H 0.00 0.00 0.00; O 0.02 -0.41 0.93; O 0.61 0.68 -1.16; Zn 1.41 0.89 1.48; Ga 1.50 -0.70 -1.92; Ga 0.16 -2.49 0.92; O -1.14 -2.44 -0.52; In -1.96 -0.50 1.91; O 2.06 -1.94 -0.64; Ga 0.40 2.28 -1.91; Zn -2.52 -1.46 -1.31; O -3.29 -0.29 0.28; O 0.18 -1.07 -3.22; O 2.15 2.52 0.82; O -2.53 0.27 -2.32; In -0.94 3.02 1.44; O -1.00 -2.29 2.43", "H's_wavenumbers_cm⁻¹": [2725, 1185, 1107], "trapped_electrons'_Kohn–Sham_level_eV": {"r²SCAN": -0.17, "HSE06": -0.68, "DD-PBE0": -1.61, "HISS": -1.07, "HSE06, relaxed": -0.82}, "formation_energy_eV": {"r²SCAN": 0.46, "HSE06": 0.23, "DD-PBE0": -0.2, "HISS": 0.03, "HSE06, relaxed": 0.2}, "of_which_the_images'_correction_in_r²SCAN_eV": 0.11, "to_add_for_a_free_energy_eV": {"for its H, against 0.05 bar of H₂": {"100 °C": 0.43}}, "relaxed_at_+1,_in_r²SCAN_at_the_lower_cutoff": {"over_the_form_given_at_+1_eV": 0.83, "film's_furthest_atom_from_its_first_place_Å": 2.05}}], "level_(+1/−1)_from_the_conduction_edge_eV": {"r²SCAN": 0.51, "HSE06": 0.31, "DD-PBE0": -0.12, "HISS": 0.08, "HSE06, relaxed": 0.28}, "that_level_with_each_form_at_−1_eV": {"searched as H⁻ on metal": {"r²SCAN": 0.77, "HSE06": 0.59, "DD-PBE0": 0.13, "HISS": 0.27, "HSE06, relaxed": 0.56}, "searched as a hydroxyl beside two trapped electrons": {"r²SCAN": 0.51, "HSE06": 0.31, "DD-PBE0": -0.12, "HISS": 0.08, "HSE06, relaxed": 0.28}}, "that_level_with_the_lower_forms_one_hop_away_eV": {"r²SCAN": 0.56, "HSE06": 0.33, "DD-PBE0": -0.12, "HISS": 0.04, "HSE06, relaxed": 0.3}, "stable_charge_at_the_conduction_edge,_before_any_hop": {"r²SCAN": "+1", "HSE06": "+1", "DD-PBE0": "−1", "HISS": "+1", "HSE06, relaxed": "+1"}, "those_methods_agree_on_it": false, "notes": ["At charge 0, in relaxed HSE06, the electrons lie in the conduction band, so there is no value.", "At charge 0, the program warns of gap_may_close in relaxed HSE06.", "At charge 0, relaxing in HSE06 led to another structure, with a move of 1.5 Å, so that has no value.", "In the second form at −1, in r²SCAN, the highest filled level lies over the conduction edge or within 0.3 eV of it, so in a larger cell the band may take its electrons.", "In the second form at −1, the film doesn't go back once the defect is undone, but in r²SCAN stays 1.65 eV over where it began."], "note_on_the_runs": "A run of rough relaxations has up to four, with the time of all and the steps of the longest.", "run_times": ["rough r²SCAN relaxations of a search, in our DFT code, 32 runs (168 to 169 atoms): 31 to 581 s each on 8 vCPUs (AMD EPYC, Intel Xeon).", "relaxations with a learned potential, and not DFT, 2 runs (169 atoms): 3 to 6 s each on one shared H100.", "rough r²SCAN relaxations of a search, in our DFT code, 28 runs (168 to 169 atoms): 90 to 2,399 s each on 4 vCPUs (AMD EPYC, Intel Xeon).", "r²SCAN relaxation and single point, in our DFT code, 6 runs (168 to 169 atoms): 167 to 326 s each on 8 vCPUs (AMD EPYC, Intel Xeon).", "single points in HSE06, DD-PBE0, HISS, with the search for lower states, in our DFT code, 2 runs (169 atoms): 43 s each on one H100.", "HSE06 relaxation and single point, in our DFT code, 3 runs (168 to 169 atoms): 20 to 30 s each on one H100.", "r²SCAN force constants by finite differences, in our DFT code, 3 runs (169 atoms): 169 to 740 s each on 8 vCPUs (AMD EPYC, Intel Xeon).", "single points in HSE06, DD-PBE0, HISS, with the search for lower states, in our DFT code, 3 runs (168 to 169 atoms): 40 to 76 s each on one H200.", "HSE06 relaxation and single point, in our DFT code, 2 runs (169 atoms): 29 to 58 s each on one H200.", "the molecule H₂ in each method, in our DFT code (2 atoms): 68 s on one H200.", "single points in r²SCAN, HSE06, DD-PBE0, HISS, with the search for lower states, in our DFT code (168 atoms): 127 s on one H200.", "single points in HSE06, with the search for lower states, in our DFT code (168 atoms): 43 s on one H200."]}